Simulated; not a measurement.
{"formula": "Tl3Er2TmTe6", "space_group": "C2/m", "property": "refractive index and optical absorption", "method": {"name": "r²SCAN+rVV10 by independent particles, moved to HSE06's gap, without excitons, local fields, phonons or spin–orbit coupling", "program": "our DFT code", "known_error": "We have no test with 4f electrons held in the core, and in our tests on 54 other crystals with direct gaps over 1.2 eV, it missed the refractive index measured below the gap by 3% on average."}, "notes": ["The onsets share the error of HSE06's gap. In our tests on six semiconductors with 4f electrons in the core, HSE06's gap was narrower than the measured one, mostly an edge of absorption, by 0.35 eV on average and by up to 0.6.", "Coordinates of k are in the reciprocal axes of the conventional cell.", "The remaining notes are on the crystal's structure and ground state.", "Er and Tm are calculated as trivalent, with their 4f electrons held in the core, so those moments and levels are left out. Their PAW files are pslibrary's, regenerated with an added f projector that was set by agreement with VASP.", "Tm's empty 4f level may really lie below the conduction band, and narrow the gap.", "Without spin–orbit coupling, a narrow gap in r²SCAN+rVV10 of a compound of Sb, Te, Hg or Tl can be too wide as well as too narrow.", "With spin–orbit coupling a gap in r²SCAN+rVV10 is usually too narrow, so it needn't be nearer the real one than the gap without.", "The ground state's values with spin–orbit coupling are our DFT code's without it, plus the changes that VASP finds in r²SCAN, since our DFT code can't add it with our PAW files that hold 4f electrons in the core."], "caution": "Some of these results are doubtful; see the notes after them.", "values": {"refractive_index_at_long_wavelengths": 3.01, "electronic_permittivity": 9.03, "refractive_index_at_589_nm": 3.47, "refractive_index_at_589_nm_by_polarisation": {"along b": 3.44, "along a": 3.44, "perpendicular to the ab plane": 3.53}, "birefringence_at_long_wavelengths": 0.091, "birefringence_at_589_nm": 0.095, "abbe_number": null, "onset_of_direct_absorption_at_1_per_μm_eV": 2.44, "onset_above_band_gap_eV": 1.47, "onset_of_direct_absorption_at_10_per_μm_eV": 2.92, "direct_absorption_at_589_nm_per_μm": 0.034, "efficiency_of_an_ideal_solar_cell_0.5_μm_thick_by_direct_absorption_percent": 4.5}, "structure": {"cell": {"a": 7.56, "b": 13.094, "c": 8.476, "beta": 107.29}, "sites": [["Tl", "2a", 0, 0, 0], ["Tl", "4g", 0, 0.3329, 0], ["Er", "4h", 0, 0.1666, 0.5], ["Tm", "2d", 0, 0.5, 0.5], ["Te", "4i", 0.2387, 0, 0.713], ["Te", "8j", 0.237, 0.3338, 0.7126]], "relaxed_in": "r²SCAN+rVV10", "starting_structure": "a calculated one from the Alexandria database"}, "ground_state": {"method": "r²SCAN+rVV10", "program": "our DFT code", "energy_above_hull_meV_per_atom": 0, "magnetic_order_without_4f_moments": "none"}, "notes_on_the_results": {"notes": ["Every transition is moved up by 0.21 eV, which makes the least direct gap 1.50 eV, as in HSE06. The band gap in HSE06 is 0.96 eV, and without phonons nothing is absorbed between the two.", "The transition across r²SCAN+rVV10's least direct gap, at a point near k = (0, 0.1, 0.5), is forbidden or nearly so: its Kane energy 2|p|²/m is under 0.01 eV. The first transition at that point whose mean Kane energy is 1 eV or more lies 1.45 eV higher.", "Direct absorption that is under 1 per μm, but can still matter in a thick piece, begins at the least direct gap of 1.50 eV.", "The polarisations' onsets lie close together: their spread, from where one reaches 1 per μm to where all do, is 0.03 eV.", "Up to 9 eV, the mean ε₂, smoothed by 0.1 eV, has peaks of 16 at 3.2 eV, 21 at 4.2 eV and 3.5 at 7.6 eV.", "Light of 589 nm lies above the direct gap, so the index there is the real part of a complex one, which we haven't tested and which can change fast with the wavelength. The mean index rises by 0.5690 from 656 to 486 nm, for an Abbe number of 4.3, which doesn't count, since the crystal absorbs at or near those wavelengths.", "Sunlight (AM1.5G) offers 50.2 mA/cm² above the band gap of 0.96 eV, of which a film 500 nm thick on a mirror, with no reflection at its front, absorbs 7.8 by direct transitions. With only the radiative loss of a perfect absorber with that gap, a film's efficiency would be 4.5%. With so indirect a gap a real film also absorbs with a phonon's help, as silicon does, and could be far more efficient.", "If p, d or f levels of Tl and Te form a band edge, spin–orbit coupling mixes them, which can brighten a weak or forbidden transition, though not one that parity forbids. The 4f electrons of Er and Tm are held in the core, so every transition from or to them is missing, and the real crystal can absorb light below these onsets.", "Spin–orbit coupling, which is left out, narrows the least direct gap by an estimated 0.26 eV, and may move the onsets by as much. The absorption at 589 nm could then be much stronger.", "The remaining notes are on the crystal's structure and ground state.", "The ground state's band edges weren't searched for again with spin–orbit coupling, so its gap with that may be too wide."]}, "run_times": {"this_property": ["Our DFT code, HSE06 single point with band energies (12 atoms, 36 k-points, bands at 8 k-points): 6.1 min on 16 vCPUs (Intel Xeon).", "Our DFT code, r²SCAN+rVV10 single point with independent-particle optics (12 atoms, 100 k-points, 168 bands, k·p interpolation between the k-points): 1.8 min on 16 vCPUs (Intel Xeon).", "Our DFT code, r²SCAN+rVV10 single point with independent-particle optics (12 atoms, 100 k-points, 1 k-point for the optics, 36 empty bands): 21 s on 16 vCPUs (Intel Xeon).", "Together these used 2.2 vCPU-hours."]}}